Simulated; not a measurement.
{"formula": "Sr4Mg3F14", "space_group": "P-62m", "property": "electronic permittivity and Born charges", "method": {"name": "HSE06 perturbation theory, with the ions held, on the structure from r²SCAN", "program": "dft", "known_error": "In our tests of HSE06 on 19 crystals without moments, the electronic permittivity was typically 2% from the measured one, and at worst 35% too low."}, "notes": ["The indices and the reflectance, at normal incidence, hold well below the gap and above the vibrations, and the polarisability is by Clausius and Mossotti's relation. A single permittivity is a mean over directions, and the single index and the reflectance follow from the mean electronic permittivity. The principal indices are listed lowest first, and the birefringence is their spread.", "Tensors have x along a and y in the plane of a and b, and a Born tensor is that of the atom at its site's listed position, with a row for each direction of the field. An element's sites are numbered in the structure's order.", "The structure's stability wasn't tested in HSE06.", "The remaining notes are on the crystal's structure and ground state.", "The gap of a halide in r²SCAN is typically 25 to 35% too narrow, by our tests."], "values": {"electronic_permittivity": 2.11, "refractive_index": 1.45, "principal_refractive_indices": [1.449, 1.457, 1.457], "birefringence": 0.008, "reflectance_below_the_gap": 0.034, "electronic_polarisability_Å3_per_formula_unit": 17.9, "electronic_permittivity_tensor": [[2.12, 0, 0], [0, 2.12, 0], [0, 0, 2.1]], "born_charges_e": [{"site": "Sr1", "mean": 2.43, "tensor": [[2.55, 0, 0], [0, 2.55, 0], [0, 0, 2.18]]}, {"site": "Sr2", "mean": 2.39, "tensor": [[2.31, 0, 0], [0, 2.31, 0], [0, 0, 2.55]]}, {"site": "Mg", "mean": 2.05, "tensor": [[2.1, 0, 0], [0, 2.04, 0], [0, 0, 2.0]]}, {"site": "F1", "mean": -1.03, "tensor": [[-1.13, -0.01, 0], [0.01, -1.13, 0], [0, 0, -0.83]]}, {"site": "F2", "mean": -1.2, "tensor": [[-1.39, 0, 0], [0, -1.15, 0], [0, 0, -1.07]]}, {"site": "F3", "mean": -1.14, "tensor": [[-1.26, 0, 0], [0, -1.03, 0], [0, 0, -1.13]]}, {"site": "F4", "mean": -1.12, "tensor": [[-1.11, 0, 0.05], [0, -1.04, 0], [0.03, 0, -1.2]]}]}, "structure": {"cell": {"a": 6.674, "c": 7.169}, "sites": [["Sr", "2c", "1/3", "2/3", 0], ["Sr", "2e", 0, 0, 0.2377], ["Mg", "3g", 0.4619, 0, 0.5], ["F", "2d", "1/3", "2/3", 0.5], ["F", "3f", 0.7345, 0, 0], ["F", "3g", 0.7571, 0, 0.5], ["F", "6i", 0.3928, 0, 0.2369]], "relaxed_in": "r²SCAN", "starting_structure": "a guess, made by putting other elements into another crystal's structure, and relaxing or resizing it with learned potentials"}, "ground_state": {"method": "r²SCAN", "program": "dft", "energy_above_hull_meV_per_atom": 25, "magnetic_order": "none"}, "run_times": {"this_property": ["HSE06 single point (21 atoms, 18 k-points): 12 s on 16 vCPUs (AMD EPYC).", "HSE06 DFPT permittivity and Born charges with their ground state (21 atoms, 18 k-points, further k-points of its own for the field's response): 51 s on 16 vCPUs (AMD EPYC).", "Together these used 17 vCPU-minutes."]}}